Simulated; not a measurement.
{"material": "amorphous Fe₆₃Si₁₈B₁₂Nb₇", "nominal_atomic_percent": {"B": 12.0, "Fe": 63.0, "Nb": 7.0, "Si": 18.0}, "how_its_cells_were_made": "The learned potential PET-OMat-S 1.0 cooled 4 melts of about 100 atoms (starting temperature 2500 to 2800 K) at 67 to 76 K/ps, with its pressure corrected to DFT's, to 45% of their starting temperature, and then to 300 K in a few ps. VASP, in r²SCAN at one k-point, with collinear spin from a ferromagnetic start, then relaxed each glass's atoms and volume at 0 K. So fast a quench leaves more disorder than a real glass has, and the composition may really crystallise or unmix.", "cell": "Number 1 of 4. One cell's values scatter about the glass's.", "atoms_in_the_cell": {"B": 11, "Fe": 62, "Nb": 7, "Si": 18}, "structure": {"method": "A learned potential's quench, relaxed in r²SCAN by VASP.", "cubic_cell_side_angstrom": 10.419, "positions_angstrom": {"B": [[3.19, 0.3, 9.6], [3.36, 7.1, 2.04], [9.43, 7.97, 9.85], [7.01, 9.13, 8.75], [7.1, 2.98, 9.44], [9.9, 7.44, 6.31], [2.97, 0.82, 6.11], [10.21, 5.09, 0.25], [1.72, 4.42, 4.36], [10.42, 6.39, 7.58], [3.53, 3.8, 7.35]], "Fe": [[1.91, 3.05, 6.11], [0.15, 0.9, 2.09], [8.37, 4.0, 0.42], [1.29, 6.83, 1.57], [6.58, 4.02, 5.98], [5.5, 2.98, 7.99], [4.5, 6.96, 3.85], [9.27, 6.99, 1.44], [6.16, 7.08, 9.05], [7.21, 7.8, 2.76], [2.89, 5.13, 2.76], [6.74, 0.76, 9.03], [5.15, 8.08, 1.23], [6.4, 10.2, 2.47], [8.38, 6.01, 6.3], [3.76, 6.17, 10.34], [4.76, 0.07, 0.71], [4.69, 0.19, 5.04], [10.4, 9.14, 0.75], [6.33, 9.23, 6.85], [3.54, 3.93, 9.39], [1.77, 6.87, 3.97], [1.67, 7.4, 6.54], [8.31, 4.33, 4.09], [4.63, 0.41, 7.56], [9.87, 4.59, 8.44], [5.27, 4.58, 4.01], [0.68, 6.69, 9.62], [1.95, 0.86, 4.07], [5.07, 5.73, 1.89], [2.84, 1.83, 7.98], [0.19, 2.81, 4.43], [6.02, 6.76, 6.53], [9.04, 9.3, 2.93], [3.3, 2.97, 4.06], [0.33, 8.61, 8.16], [8.37, 7.74, 7.98], [6.64, 1.94, 0.91], [2.0, 5.32, 7.99], [5.86, 4.43, 10.23], [4.84, 9.05, 9.19], [0.42, 5.39, 5.67], [2.39, 0.38, 1.52], [2.52, 9.21, 5.12], [8.09, 8.19, 5.38], [4.41, 2.5, 5.97], [3.71, 9.08, 2.97], [2.56, 9.65, 7.8], [7.91, 2.56, 7.65], [8.64, 2.28, 2.57], [0.13, 8.84, 5.02], [9.36, 6.73, 4.0], [10.33, 2.3, 7.26], [7.52, 10.34, 4.59], [0.98, 0.39, 6.41], [7.47, 8.62, 0.3], [0.06, 2.93, 0.58], [8.58, 6.12, 9.74], [7.29, 4.89, 8.22], [2.41, 2.18, 0.13], [8.39, 2.09, 5.29], [8.92, 9.86, 9.38]], "Nb": [[8.83, 10.41, 7.02], [2.55, 8.7, 0.29], [0.78, 0.59, 9.38], [6.23, 2.2, 3.88], [4.3, 3.28, 1.6], [3.44, 5.4, 5.67], [0.05, 4.77, 2.65]], "Si": [[6.47, 1.26, 6.4], [4.83, 5.33, 8.04], [9.87, 0.57, 4.42], [1.17, 9.05, 2.83], [2.9, 7.42, 8.53], [5.86, 8.67, 4.5], [9.12, 3.94, 6.26], [6.99, 6.34, 0.89], [1.26, 3.25, 8.87], [1.73, 2.71, 2.36], [6.89, 6.2, 4.41], [4.22, 0.96, 2.88], [1.91, 4.66, 0.56], [8.93, 1.88, 9.53], [4.66, 1.89, 9.76], [8.39, 0.29, 1.1], [6.82, 4.05, 2.17], [4.18, 8.25, 6.47]]}}, "density": {"method": "The volume that VASP's r²SCAN gave after the learned potential's quench.", "known_error": "Against 31 measured amorphous metals it was 3% high on average, and its root-mean-square error in a change was 9%.", "g_per_cm3": 6.96}}